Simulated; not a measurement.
{"formula": "Ba3SiO5", "space_group": "I4/mcm", "property": "point defect", "of": {"defect": "As on Si's site"}, "method": {"name": "r²SCAN supercell at one k-point, searched from several starting structures in PBEsol, relaxed in VASP, given its energies by single points in our DFT code, corrected for its size, and set against HSE06's band edges", "program": "VASP 6.6.1 for the supercells' structures, with our DFT code for their energies, our DFT code for the band edges and the permittivity, and pydefect 0.10.1 for the correction", "known_error": "Twenty donors' levels were 0.15 eV from measured ones on average, but the seven deeper than 0.1 eV were 0.4 off and the worst 1.4; formation energies were 0.5 eV off for Schottky and Frenkel pairs, nearly all in halides, and a like calculation of neutral oxygen vacancies was 0.8 eV off. All those tests but the oxygen vacancies' had VASP's energies for the supercells, and not our DFT code's. The cells weren't relaxed again in our DFT code, which would usually change the energies only slightly. A capture's relaxation and emission peak are more sensitive to that."}, "notes": ["Charges from +1 to −3 were calculated, in a supercell of 72 atoms whose images lie 10.3 Å apart. There, at one mean-value k-point, away from Γ, VASP relaxed 15 defect structures with PBEsol, and then, with r²SCAN, the best at each charge that the defect held. A relaxation stops, often at its first step in the second functional, once it is predicted to gain under 4 meV more in the first or 8 meV in the second, and that gain is counted. One that runs out of steps may have up to 50 meV left. The size correction (after Kumagai and Oba) uses a static permittivity of 20 to 28 by axis.", "The remaining notes are on the crystal's structure and ground state.", "The gap in r²SCAN is typically 20 to 30% too narrow, by our tests."], "caution": "Some of these results are doubtful; see the notes after them.", "values": {"host_band_gap_eV": 5.01, "stable_charges": [1, -1], "further_charges_may_be_stable": true, "transition_levels": [{"charges": "+1/-1", "above_valence_band_eV": 3.06, "below_conduction_band_eV": 1.95}], "formation_energy_with_fermi_level_at_valence_band_top_eV": {"+1": -2.11, "0": 1.4, "-1": 4.01}, "formation_energy_with_fermi_level_in_mid_gap_eV": 0.39, "growth_for_these_energies": {"favours_the_defect": "most", "chemical_potentials_from_elements_at_0_K_eV": {"As": -0.85, "Si": -6.03}, "in_equilibrium_with": ["solid BaO from the Materials Project", "solid Ba₃As₂O₆ (structure by analogy)", "solid Ba₃(AsO₄)₂ from the Materials Project"]}, "capture_of_a_carrier": {"charge_before": -1, "captures": "hole", "zero_phonon_line_eV": 2.62, "relaxation_energy_eV": 1.37, "mean_phonon_energy_meV": 50, "huang_rhys_factor": 27.3, "classical_barrier_to_nonradiative_capture_eV": 0.28, "emission_peak_if_radiative_eV": 1.24, "emission_width_at_300_K_eV": 0.71}}, "structure": {"cell": {"a": 7.299, "c": 11.273}, "sites": [["Ba", "4a", 0, 0, 0.25], ["Ba", "8h", 0.1824, 0.6824, 0], ["Si", "4b", 0, 0.5, 0.25], ["O", "4c", 0, 0, 0], ["O", "16l", 0.1272, 0.6272, 0.3373]], "relaxed_in": "r²SCAN", "starting_structure": "a measured one from the Crystallography Open Database"}, "ground_state": {"method": "r²SCAN", "program": "our DFT code", "energy_above_hull_meV_per_atom": 0, "magnetic_order": "none"}, "notes_on_the_results": {"notes": ["Aligned by the mean electrostatic potential, HSE06's valence-band top lies 0.76 eV below r²SCAN's, and its conduction-band bottom 0.37 eV above r²SCAN's, whose gap is 3.89 eV with the supercell's settings. Unless it is said below, a deep level stays put while those edges move, so its depth changes by that edge's shift.", "The formation energies and levels are from single points in our DFT code with r²SCAN, at the same k-point, on the structures that VASP relaxed: the perfect cell's and the defect's at charges of +1, 0, −1, −2 and −3. The elements' energies are our DFT code's too, as the chemical potentials are. The structures, the spins, the orbitals that decide which states count and the relaxation that follows a capture are VASP's. So are r²SCAN's own gap and band edges above, and the energy by which the perfect crystal traps a carrier, which therefore compares only roughly with the energies here.", "The level (+1/−1) takes more than one electron at once (negative U), and there the charge 0 lies 0.45 eV higher.", "At a charge of +1, it has 4 O at 1.69 Å, where Si had 4 O at 1.64 Å. At a charge of −1, it has 4 O at 1.81 to 1.98 Å, where Si had 4 O at 1.64 Å, and lies 0.4 Å off the site, and 2 O atoms have moved 0.7 Å off their sites. At a charge of −3, it has 3 O at 1.91 to 2.00 Å, where Si had 4 O at 1.64 Å, and lies 0.8 Å off the site, and 3 O atoms have moved 0.6 to 0.7 Å away from the defect's site.", "At a charge of −1 the defect can capture a hole from the valence-band top, which frees 2.62 eV. The atoms then move, by 2.8 amu^½ Å in mass-weighted distance, and give 1.37 eV to phonons, so the emission peaks at 1.24 eV. Of that relaxation, 0.42 eV is the correction for the cell's size, mostly for the ions' polarisation beyond it. The motion and its forces are only those within the cell. By the forces that set off that motion, the phonons' mean energy is 50 meV, and so the Huang–Rhys factor is 27. That makes the band 0.62 eV wide at half its height in the cold, and 0.71 eV at 300 K. The two states' parabolas cross 0.28 eV up, which is the classical barrier to capture without light. Any error in HSE06's gap passes into these energies. This capture is at the level (0/−1), 2.62 eV above the valence-band top and 2.40 eV below the conduction-band bottom. That isn't among the levels above, since the state at a charge of 0 misses being stable by 0.45 eV where it comes nearest. In that state, with one unpaired electron and 85% of the atoms' spin on two O and one As, it has 4 O at 1.76 to 1.83 Å, where Si had 4 O at 1.64 Å. Stiff modes rule the phonons' mean energy, so the Huang–Rhys factor is a lower bound. The hole is taken from its band's edge, though by this method it first traps itself in this crystal, by 0.50 eV, which would lower the zero-phonon line by as much. In our tests in GaN, this method's emission peaks were 0.15 to 0.9 eV too low.", "At a charge of −3, but for the move of the conduction-band bottom to HSE06's, electrons are bound hardly more deeply than in the perfect crystal, if at all, and may lie on the host. So that charge isn't counted. Whether a charge more negative than −1 is stable isn't known, since that turns on an energy that this method can't give.", "These numbers aren't settled, and are only for information. With the Fermi level at the valence-band top, the formation energy came out at 8.56 eV at a charge of −2 and 12.58 eV at −3. Counted from the valence-band top, the runs put the level (−1/−3) at 4.28 eV.", "O₂ is taken as no richer than at 1000 K and 1 bar, and all else is at 0 K. With the Fermi level less than 2.11 eV above the valence-band top, or less than 1.00 eV below the conduction-band bottom, its energy is below zero, so it would form until it had pushed the Fermi level back.", "Only the nearest neighbours are listed, so longer bonds may be left out. HSE06 often makes so wide a gap too narrow, by a few tenths of an eV or, in the widest, by over 2 eV, so levels may lie further from one edge or both than is given, and one just inside the true gap may be missed. The edges' error also passes into the formation energies of charged states, and of those with a shallow or localised carrier."]}, "run_times": {"this_property": ["Our DFT code, r²SCAN single point, 7 runs: from 8 s (18 atoms, 32 k-points) to 96 s (72 atoms, 1 k-point, spin-polarised) on 4 vCPUs, summing to 7.3 min.", "Our DFT code, HSE06 single point with band energies (18 atoms, 16 k-points, bands at 1 k-point): 31 s on 16 vCPUs (AMD EPYC).", "Our DFT code, r²SCAN single point with band energies (18 atoms, 75 k-points, bands at 4 k-points): 6 s on 4 vCPUs (AMD EPYC).", "Our DFT code, r²SCAN DFPT Γ-point phonons, permittivity and Born charges with their ground state (18 atoms, 32 k-points, 32-point k-mesh for the density and further k-points of its own for the field's response): 26 s on 16 vCPUs (AMD EPYC).", "pydefect, finite-size charge corrections, 17 runs: 2 to 4 s each on 4 vCPUs (Intel Xeon), summing to 42 s.", "Its runs, timed or not, include those on the perfect crystal, and any on an element, but not those behind its hull of competing phases."]}}